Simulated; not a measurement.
{"formula": "AuSn2P", "space_group": "R-3m", "property": "electric field gradients and quadrupole couplings", "method": {"name": "r²SCAN", "program": "dft", "known_error": "These runs use's own PAW data, which differ from the ground state's."}, "notes": ["The gradients are for atoms at rest. Vzz is the tensor's principal value of largest size. A coupling is the size of eQVzz/h, for the isotope's tabulated quadrupole moment Q (Stone, IAEA, INDC(NDS)-0833, 2021).", "Spin–orbit coupling is left out, which can move the gradients at and beside Au and Sn. In our tests it moved some heavy elements' by next to nothing, and Bi's in Bi₂Se₃ by over half."], "caution": "Some of these results are doubtful; see the notes after them.", "values": {"sites": {"Au": {"Vzz_1e21_V_per_m2": -11.9, "asymmetry": 0.0, "Vzz_axis": "along c", "isotope": "197Au", "quadrupole_coupling_size_MHz": 157, "highest_NQR_line_MHz": 78.6}, "Sn": {"Vzz_1e21_V_per_m2": -3.61, "asymmetry": 0.0}, "P": {"Vzz_1e21_V_per_m2": 0.09, "asymmetry": 0.0}}}, "structure": {"cell": {"a": 3.847, "c": 20.741}, "sites": [["Au", "3a", 0, 0, 0], ["Sn", "6c", 0, 0, 0.2466], ["P", "3b", 0, 0, 0.5]], "relaxed_in": "r²SCAN", "starting_structure": "a calculated one from the Alexandria database"}, "ground_state": {"method": "r²SCAN", "program": "dft", "energy_above_hull_meV_per_atom": 35, "magnetic_order": "none"}, "notes_on_the_results": {"notes": ["By Löwdin's projections in the DFT code, Au's d orbitals hold 9.64 electrons, and dxy + dx²−y² − (dxz + dyz)/2 − dz² is +0.04, with z along the axis of Vzz. These counts move charge from anions to cations, so they compare only between sites with like neighbours, and to about 0.03 electron. A positive imbalance makes Vzz more positive, but uneven p orbitals, which aren't counted, often outweigh it.", "The gradient at Au is less sure than the known error says. Those of linear gold(I) were 11 to 38% too small, and those of square-planar gold(III) up to 1.9 mm/s off, most of all where the measured one is near zero.", "At Sn and P, a coarser mesh of k-points may change the gradient by up to a quarter, or by 0.04 × 10²¹ V/m² where it is small."]}, "run_times": {"this_property": ["r²SCAN single point with electric field gradients (4 atoms, 13,500 k-points): 90 s on 4 vCPUs (Intel Xeon).", "r²SCAN single point with electric field gradients on a coarser k-mesh as a check (4 atoms, 4,624 k-points): 68 s on 4 vCPUs (Intel Xeon).", "r²SCAN single point (4 atoms, 2,916 k-points): 21 s on 4 vCPUs (AMD EPYC).", "Together these used 12 vCPU-minutes."]}}